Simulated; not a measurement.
{"formula": "Y3IrTe2", "space_group": "Immm", "property": "relaxed structure and formation energy", "method": {"name": "r²SCAN+rVV10", "program": "our DFT code", "known_error": "On compounds with a large volume per atom in our tests, it missed measured formation enthalpies by 0.06 eV per atom and volumes by 1.7% on average. Its competing phases and elements may have used any of our builds. Put on one zero, their energies agreed within 0.13 meV per atom in nine of ten, but about one magnetic run in fifty ended in another state."}, "notes": ["A learned potential took the relaxation's first steps, and DFT finished it. No distortion of lower symmetry was looked for, except any that an order of spins or orbitals brings, so the crystal may be unstable against one.", "In our tests the cohesive energies of 22 transition metals missed by 0.4 eV per atom on average, and a compound carries its elements' errors in proportion.", "The states at the Fermi level are averaged over about 0.1 eV.", "A label such as Y1 counts that element's sites, in the structure's order.", "The formation energy is relative to hcp Y (ferromagnetic in r²SCAN+rVV10, unlike the real metal; the moments lower that metal by about 40 meV per Y atom), fcc Ir and trigonal Te.", "Our list of phases has no other structure of this formula, so none was compared."], "values": {"formation_energy_eV_per_atom": -1.302, "energy_above_hull_meV_per_atom": 89, "cohesive_energy_eV_per_atom": 5.57, "band_gap_eV": 0.0, "states_at_fermi_level_per_eV_per_atom": 0.54, "unenhanced_sommerfeld_coefficient_mJ_per_K2_per_mol_of_atoms": 1.27, "density_g_per_cm3": 7.2, "volume_Å3_per_atom": 27.46, "magnetic_order": "antiferromagnetic", "kind_of_order_is_decided_in_this_method": true, "net_moment_μB_per_formula_unit": 0.0, "formation_energy_with_spin_orbit_eV_per_atom": -1.29, "band_gap_with_spin_orbit_eV": 0.0, "states_at_fermi_level_with_spin_orbit_per_eV_per_atom": 0.55, "dimensions_of_bonding": 3, "is_polar": false, "nearest_neighbours_Å": {"Y–Ir": 2.73, "Y–Te": 3.08}, "neighbours": {"Y1": "2 Ir at 3.02 Å and 4 Te at 3.13 Å", "Y2": "2 Ir at 2.73 Å (98° apart), 4 Te (2 at 3.08 and 2 at 3.21 Å) and 1 Y at 3.56 Å", "Ir": "6 Y (4 at 2.73 and 2 at 3.02 Å) [octahedron, uneven bonds, angles 82 to 98°]", "Te": "6 Y (2 at 3.08, 2 at 3.13 and 2 at 3.21 Å) [TeY₆ octahedron, angles 80 to 99°]"}, "lowest_mixture_of_other_formulas": [{"formula": "Y6IrTe5", "space_group": "C2/m", "share_of_atoms": 0.8, "formation_energy_eV_per_atom": -1.528, "structure_is_by_analogy": true}, {"formula": "YIr", "space_group": "Pm-3m", "share_of_atoms": 0.2, "formation_energy_eV_per_atom": -0.84, "structure_is_from": "the Materials Project"}], "energy_above_that_mixture_meV_per_atom": 89}, "structure": {"cell": {"a": 4.132, "b": 6.049, "c": 13.182}, "sites": [["Y", "2a", 0, 0, 0], ["Y", "4i", 0, 0, 0.3649], ["Ir", "2d", 0.5, 0, 0.5], ["Te", "4j", 0.5, 0, 0.1785]], "relaxed_in": "r²SCAN+rVV10", "before_relaxation": {"source": "a calculated one from the Alexandria database", "space_group": "Immm", "cell": {"a": 4.148, "b": 6.085, "c": 13.319}, "sites": [["Y", "2a", 0, 0, 0], ["Y", "4i", 0, 0, 0.3644], ["Ir", "2d", 0.5, 0, 0.5], ["Te", "4j", 0.5, 0, 0.1789]]}}, "notes_on_the_results": {"notes": ["The values with spin–orbit coupling rest on a further run, with no atom moved and the spins started along c. All the others leave it out. In our tests on six compounds, our DFT code and VASP differed by 0.01 eV per atom on average in the coupling's effect on the formation energy. The coupling's change in the states at the Fermi level is only rough, above all near a band's edge, since its tetrahedra aren't corrected for the bands' curvature.", "The hull is built from a list of measured and predicted phases of these elements, in the same method. Most of those were relaxed by a learned potential and then loosely by DFT, which in a few left the potential's cell as it was. Unlike the crystal, the competing phases and elements weren't searched for opposed orders of spins that no one atom holds, which could lower some of them.", "Through its 4 Te, Y1 shares edges with 4 Y, and corners with 12 Y (Y–Te–Y 82 to 179°). Through its 4 Te, Y2 shares edges with 5 Y, and corners with 10 Y (Y–Te–Y 80 to 179°). That count leaves out Ir.", "Each spin is spread over several atoms or lies between them. The spin density's absolute value adds up to 1.15 μB per formula unit, and the moments within atomic spheres, without their signs, to 0.37. The state that counts as parallel spins has a net moment of 0.93 μB per formula unit. DFT often gives a metal weak moments that the real one lacks, so this one's may not be real."]}, "run_times": {"relaxation_and_ground_state": ["The learned potential PET-MAD, first guess at the structure, which DFT may not use (6 atoms): 12 s on 4 vCPUs (Intel Xeon).", "Our DFT code, r²SCAN+rVV10 single point, 8 runs (6 atoms): from 11 s (192 k-points, light settings) to 39 s (192 k-points, spin-polarised, light settings) on 4 vCPUs (Intel Xeon), summing to 3.0 min.", "Our DFT code, r²SCAN+rVV10 single point, 4 runs (spin-polarised): from 10 s (12 atoms, 96 k-points, light settings) to 24 s (6 atoms, 512 k-points) on 16 vCPUs (Intel Xeon), summing to 68 s.", "Our DFT code, r²SCAN+rVV10 relaxation, 2 runs (6 atoms, 240 k-points, 5 steps): 12 s and 18 s (spin-polarised) on 16 vCPUs (Intel Xeon).", "Our DFT code, r²SCAN+rVV10 single point, 23 runs (spin-polarised): from 15 s (6 atoms, 128 k-points, light settings) to 36 min (12 atoms, 648 k-points) on 4 vCPUs (Intel Xeon), summing to 70 min.", "Our DFT code, r²SCAN+rVV10 relaxation (12 atoms, 256 k-points, spin-polarised, 4 steps): 32 s on 16 vCPUs (Intel Xeon).", "Our DFT code, r²SCAN+rVV10 single point with band energies (12 atoms, 256 k-points, bands at 149 k-points, spin-polarised): 3.5 min on 4 vCPUs (Intel Xeon).", "Our DFT code, r²SCAN+rVV10 single point with density of states (12 atoms, 64 k-points, 512-point k-mesh for the density of states, spin-polarised): 2.2 min on 4 vCPUs (Intel Xeon).", "Our DFT code, r²SCAN+rVV10+SOC single point with density of states (12 atoms, 64 k-points, 512-point k-mesh for the density of states): 11 min on 16 vCPUs (Intel Xeon).", "Together these used 8.8 vCPU-hours."]}}